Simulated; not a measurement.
{"formula": "AgFeO2", "space_group": "P6_3/mmc", "property": "Bader charges", "method": {"name": "r²SCAN+U (U = 2.5 eV on Fe), with Bader's analysis of the density", "program": "our DFT code", "known_error": "In our tests on over 100 crystals, our DFT code's and VASP's mean charges of an element differed by 0.01 e in the median, and by about 0.3 e at most, in perchlorates, where our DFT code's match a calculation with all the electrons."}, "notes": ["A Bader charge is not an oxidation state: in a salt it's usually smaller, and in an alloy it also counts how the atoms share the space.", "Our own script averages the atoms' charges, and gives any maximum of the density on a bond between two like atoms of a non-metal or metalloid to those atoms.", "The remaining notes are on the crystal's structure and ground state.", "In our tests on oxides, the gap in r²SCAN with a U missed measured ones by 0.5 eV on average, and was about as often too wide as too narrow.", "r²SCAN+U can choose the wrong magnetic order, or give one to a crystal that really has none."], "caution": "The crystal's structure or ground state is in some doubt; see the notes after the results.", "structure": {"cell": {"a": 3.043, "c": 12.448}, "sites": [["Ag", "2c", "1/3", "2/3", 0.25], ["Fe", "2a", 0, 0, 0], ["O", "4f", "1/3", "2/3", 0.0823]], "relaxed_in": "r²SCAN+U (U = 2.5 eV on Fe)", "starting_structure": "a calculated one from the Materials Project"}, "values": {"mean_charges_e": {"Ag": 0.53, "Fe": 1.92, "O": -1.23}, "mean_basin_volumes_Å3": {"Ag": 18.4, "Fe": 7.6, "O": 12.0}}, "ground_state": {"method": "r²SCAN+U", "program": "our DFT code", "energy_above_hull_meV_per_atom": 0, "magnetic_order": "antiferromagnetic"}, "notes_on_the_results": {"notes": ["The remaining notes are on the crystal's structure and ground state.", "In its magnetic order, a distortion strains the crystal by up to 0.2%, which is averaged out in the structure that is given."]}, "run_times": {"this_property": ["Our DFT code, r²SCAN+U single point with Bader charges (32 atoms, 108 k-points, spin-polarised): 39 s on 16 vCPUs (AMD EPYC)."]}}